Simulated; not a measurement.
{"material": "amorphous SiO₂/largely crystalline HfO₂ with an oxide layer of 75% Be and 25% In", "family": "dipole layers between amorphous silica and largely crystalline hafnia", "design": {"dopant": "In", "codopant": "Be", "share": 75}, "added_cations_1e14_per_cm2": {"Be": 5.44, "In": 1.81}, "method": "Learned potentials made this structure. NEP89 quenched the two films, and PET-MAD relaxed them, and then, with every mass set to 25 u, melted the middle of the stack at 5000 K, held it at 3200 K for 4.5 ps, cooled it to 1400 K in 9 ps and then to 100 K, and relaxed it. r²SCAN at 500 eV (PAW, Γ point, dipole correction) then relaxed it for up to 12 steps, towards 0.12 eV/Å. Atoms tagged 0 stayed where the potentials put them, and those tagged 2 moved as one body. The undoped stacks' and crystalline oxides' values were calculated beforehand in the DFT code, with the same PAW files. A threshold shift is the vacuum step of a blank, which is the same stack with a layer of HfO₂, less this stack's.", "check_against_measurements": "This method missed its check: for six elements, differences between mean shifts were 0.32 V off, where 0.25 was allowed and predicting no change gives 0.44. That supports a large change's direction, and not its size. The other quantities are unchecked. No measured shift was compared for Be. No measured shift was compared for In.", "limits": "There is no silicon channel, gate metal or fixed charge, and the layer was put at the interface by hand. The potentials have no explicit long-range electrostatics. PET-MAD's energies favour large dipoles more than r²SCAN's do, so it probably exaggerates differences between layers. The slab's free faces can set its gap. The melt's height is fixed by an assumed volume for each oxide, which the added thickness mostly repeats.", "note": "This is one small glass. Its step scatters from glass to glass by 0.6 to 1.2 V, depending on the layer, so only the mean of many is a prediction. A state's shares are as the DFT code divides it among the atoms, and another division would give other shares.", "zero_of_the_shifts": "The blank only adds HfO₂ to HfO₂, which should shift nothing, yet its vacuum step lies 0.26 ± 0.05 V from that of the stack with no layer, for an unknown cause. So the zero of these shifts is unsure by about that much, and those from the blank were mostly more negative than the measured ones.", "threshold_shift_of_all_cells_V": {"mean": 0.143, "standard_error": 0.076, "cells": 128, "mean_from_the_stack_with_no_layer": 0.407}, "r2SCAN": {"vacuum_step_hafnia_less_silica_eV": -1.007, "slab_gap_eV": 3.339, "highest_filled_state_shares": {"O": 0.96, "Si": 0.0, "Hf": 0.04, "Be": 0.0, "In": 0.0}, "lowest_empty_state_shares": {"O": 0.51, "Si": 0.03, "Hf": 0.11, "Be": 0.02, "In": 0.33}, "threshold_shift_V": -0.638, "largest_force_left_eV_per_angstrom": 0.884, "dopants": {"Be": {"effective_coordination_number": 3.13, "oxygen_bond_angstrom": 1.57, "share_of_its_oxygens_on_Si": 0.78, "share_of_its_oxygens_on_Hf": 0.44}, "In": {"effective_coordination_number": 5.0, "oxygen_bond_angstrom": 2.173, "share_of_its_oxygens_on_Si": 0.45, "share_of_its_oxygens_on_Hf": 0.82}}, "Si_O_Si_bridges": 39, "oxygens_on_one_Si": 18, "O_O_bonds": 0}, "structure_from_the_learned_potentials": {"cell_angstrom": [10.5, 10.5, 28.0], "elements": "O Si Si O O Si Si O O Si O O Si O O O O O Si O O O O O O O O O Si O O Si O O O Si Si O O O Si O O O Si O O Si O O Si Si Si O Si O O O O Si O O Si Si Si O Si Si O O O O O O Hf O Hf Hf O O O O Hf Hf O Hf O O O O O O Hf Hf O O Hf Hf O O Hf O O Hf Hf O O O O Hf Hf O O Hf O O Hf O O O O O Hf O O Hf O Hf O Hf O O O O Hf O O O Hf O O O O Hf O O O O Be O Be Be In Be O O In O Be O Be", "tags": "01110100000101101000111101010101000000001111011110100011100101011101100111221122212122111222121122112212222111121121112212121211122222121122112111111111111111111", "positions_angstrom": [[0.079, 10.281, 7.688], [2.591, 1.838, 15.141], [4.281, 6.695, 10.813], [1.094, 3.686, 9.865], [1.404, 2.57, 7.484], [6.571, 3.258, 9.133], [5.028, 10.358, 7.052], [2.867, 2.865, 5.374], [10.083, 4.404, 7.708], [9.795, 4.608, 6.096], [2.537, 8.238, 8.456], [7.139, 4.594, 9.682], [1.362, 2.436, 5.863], [9.18, 9.007, 11.578], [4.904, 0.409, 11.016], [9.0, 10.304, 5.529], [7.667, 4.903, 12.346], [5.268, 10.115, 8.631], [1.043, 3.939, 8.284], [8.203, 4.44, 5.745], [8.707, 9.101, 9.073], [8.083, 6.848, 10.486], [1.366, 2.512, 12.284], [0.795, 9.37, 9.927], [4.459, 1.349, 6.749], [0.75, 10.342, 12.397], [0.972, 0.906, 5.472], [4.332, 8.266, 10.355], [0.024, 10.211, 6.05], [9.489, 3.132, 11.321], [4.045, 9.175, 6.519], [5.491, 1.921, 10.954], [6.815, 3.069, 7.528], [0.403, 8.743, 5.529], [2.076, 5.134, 7.889], [9.358, 0.05, 8.74], [3.682, 5.298, 8.111], [0.218, 3.483, 5.336], [10.279, 6.094, 5.646], [7.656, 1.917, 5.409], [5.082, 6.507, 13.517], [1.294, 7.63, 12.97], [5.212, 2.656, 12.306], [0.672, 5.06, 12.119], [0.621, 7.326, 6.269], [4.23, 5.597, 9.615], [7.168, 2.01, 10.327], [5.282, 9.571, 10.16], [6.73, 9.164, 10.703], [2.228, 7.192, 6.059], [10.395, 9.936, 11.13], [4.264, 2.882, 6.22], [7.805, 0.562, 6.274], [8.265, 0.832, 7.819], [8.803, 1.489, 15.156], [5.077, 2.743, 9.603], [5.474, 6.54, 11.914], [6.435, 10.212, 6.27], [4.238, 3.925, 7.477], [1.368, 6.501, 11.787], [4.31, 6.599, 7.357], [0.869, 6.898, 10.292], [3.308, 7.849, 7.068], [0.526, 3.566, 11.404], [1.075, 7.974, 9.108], [9.654, 0.754, 10.22], [7.058, 3.302, 5.957], [8.129, 8.397, 10.453], [2.958, 6.302, 11.637], [5.545, 3.432, 5.34], [0.199, 7.421, 7.854], [8.9, 3.04, 14.539], [9.314, 7.269, 19.077], [4.728, 9.215, 17.218], [4.216, 3.783, 21.138], [0.334, 3.786, 22.613], [10.426, 8.792, 18.198], [1.73, 6.416, 16.59], [5.631, 5.538, 20.656], [3.102, 5.533, 20.85], [2.776, 0.282, 22.661], [4.349, 3.901, 19.027], [6.879, 2.032, 22.239], [9.014, 5.581, 18.024], [8.353, 5.533, 20.851], [6.88, 9.031, 22.239], [1.589, 10.2, 18.424], [3.604, 5.855, 17.026], [4.544, 7.451, 19.055], [8.025, 7.281, 22.663], [5.585, 3.786, 22.611], [5.629, 2.036, 20.653], [0.546, 1.248, 17.682], [1.631, 9.03, 22.24], [8.687, 5.401, 15.649], [9.073, 1.844, 16.795], [1.63, 5.532, 22.241], [4.217, 7.283, 21.14], [4.138, 0.245, 19.1], [3.761, 1.482, 16.291], [1.63, 2.032, 22.239], [0.334, 0.286, 22.612], [4.341, 5.046, 13.706], [9.468, 3.783, 21.139], [9.466, 7.284, 21.139], [0.334, 7.287, 22.615], [0.38, 2.037, 20.655], [9.912, 0.701, 14.361], [1.659, 7.674, 18.227], [8.182, 7.454, 15.59], [5.074, 5.628, 18.348], [3.103, 9.032, 20.851], [7.386, 0.742, 15.027], [3.948, 2.076, 18.366], [8.026, 0.282, 22.662], [2.058, 2.353, 18.267], [0.368, 9.422, 14.498], [1.192, 2.294, 15.856], [2.775, 7.28, 22.663], [3.102, 2.034, 20.85], [6.956, 5.892, 17.76], [8.352, 9.033, 20.851], [6.255, 8.99, 18.444], [2.776, 3.782, 22.664], [8.841, 3.741, 18.906], [9.466, 0.284, 21.138], [1.825, 8.078, 15.357], [7.886, 1.885, 18.566], [0.361, 4.972, 17.258], [4.215, 0.284, 21.138], [5.584, 0.287, 22.612], [0.381, 5.537, 20.656], [8.352, 2.034, 20.849], [5.584, 7.286, 22.614], [3.198, 9.025, 18.455], [0.381, 9.036, 20.655], [1.731, 5.188, 14.883], [7.57, 8.598, 17.052], [6.881, 5.532, 22.24], [5.631, 9.036, 20.656], [6.102, 2.371, 17.645], [9.568, 0.415, 18.918], [8.026, 3.782, 22.663], [7.468, 4.55, 14.149], [9.946, 7.336, 16.727], [0.122, 9.976, 16.495], [3.302, 3.038, 14.325], [6.503, 6.489, 14.421], [3.002, 4.562, 14.316], [6.956, 0.196, 18.869], [4.778, 3.444, 13.546], [7.618, 5.448, 10.876], [0.046, 4.055, 15.385], [1.463, 1.14, 12.866], [9.195, 8.445, 14.324], [4.032, 7.616, 13.943], [5.779, 1.648, 15.739], [2.214, 0.607, 14.177], [2.528, 7.693, 14.001], [5.964, 3.364, 14.648], [8.693, 2.06, 10.75]]}, "structure_after_r2SCAN": {"cell_angstrom": [10.5, 10.5, 28.0], "elements": "O Si Si O O Si Si O O Si O O Si O O O O O Si O O O O O O O O O Si O O Si O O O Si Si O O O Si O O O Si O O Si O O Si Si Si O Si O O O O Si O O Si Si Si O Si Si O O O O O O Hf O Hf Hf O O O O Hf Hf O Hf O O O O O O Hf Hf O O Hf Hf O O Hf O O Hf Hf O O O O Hf Hf O O Hf O O Hf O O O O O Hf O O Hf O Hf O Hf O O O O Hf O O O Hf O O O O Hf O O O O Be O Be Be In Be O O In O Be O Be", "tags": "01110100000101101000111101010101000000001111011110100011100101011101100111221122212122111222121122112212222111121121112212121211122222121122112111111111111111111", "positions_angstrom": [[0.079, 10.281, 7.688], [2.817, 1.946, 14.898], [4.312, 6.657, 10.81], [1.146, 3.747, 9.907], [1.404, 2.57, 7.484], [6.537, 3.261, 9.119], [5.028, 10.358, 7.052], [2.867, 2.865, 5.374], [10.083, 4.404, 7.708], [9.795, 4.608, 6.096], [2.537, 8.238, 8.456], [7.034, 4.624, 9.688], [1.362, 2.436, 5.863], [9.186, 9.054, 11.523], [4.982, 0.341, 11.024], [9.0, 10.304, 5.529], [7.639, 4.85, 12.352], [5.268, 10.115, 8.631], [1.043, 3.939, 8.284], [8.203, 4.44, 5.745], [8.701, 9.096, 9.042], [8.225, 6.803, 10.508], [1.05, 2.825, 12.603], [0.751, 9.373, 9.879], [4.459, 1.349, 6.749], [0.848, 10.496, 12.237], [0.972, 0.906, 5.472], [4.286, 8.239, 10.374], [0.024, 10.211, 6.05], [9.444, 3.27, 11.12], [4.045, 9.175, 6.519], [5.545, 1.853, 10.899], [6.815, 3.069, 7.528], [0.403, 8.743, 5.529], [2.076, 5.134, 7.889], [9.358, 0.05, 8.74], [3.682, 5.298, 8.111], [0.218, 3.483, 5.336], [10.279, 6.094, 5.646], [7.656, 1.917, 5.409], [5.464, 6.605, 13.365], [1.571, 7.783, 12.988], [5.316, 2.61, 12.234], [0.576, 5.254, 12.146], [0.621, 7.326, 6.269], [4.193, 5.572, 9.617], [7.191, 2.008, 10.25], [5.286, 9.508, 10.141], [6.723, 9.021, 10.636], [2.228, 7.192, 6.059], [10.41, 9.984, 11.097], [4.264, 2.882, 6.22], [7.805, 0.562, 6.274], [8.265, 0.832, 7.819], [9.078, 1.595, 14.876], [5.066, 2.671, 9.566], [5.645, 6.487, 11.725], [6.435, 10.212, 6.27], [4.238, 3.925, 7.477], [1.501, 6.588, 11.854], [4.31, 6.599, 7.357], [1.064, 6.948, 10.337], [3.308, 7.849, 7.068], [0.436, 3.747, 11.402], [1.087, 7.982, 9.101], [9.653, 0.792, 10.193], [7.058, 3.302, 5.957], [8.174, 8.355, 10.419], [3.067, 6.176, 11.752], [5.545, 3.432, 5.34], [0.199, 7.421, 7.854], [9.073, 3.152, 14.3], [9.704, 7.259, 18.63], [5.364, 9.575, 16.492], [4.509, 3.843, 20.693], [0.627, 3.846, 22.168], [10.773, 8.897, 17.883], [1.942, 6.449, 16.357], [5.924, 5.598, 20.21], [3.395, 5.593, 20.405], [3.069, 0.342, 22.216], [4.708, 3.963, 18.595], [7.172, 2.092, 21.794], [9.33, 5.583, 17.566], [8.646, 5.593, 20.406], [7.173, 9.091, 21.794], [1.991, 10.33, 17.94], [3.871, 5.913, 16.672], [4.879, 7.695, 18.472], [8.318, 7.341, 22.217], [5.878, 3.846, 22.165], [5.922, 2.096, 20.208], [0.865, 1.429, 17.427], [1.924, 9.09, 21.795], [8.991, 5.532, 15.311], [9.334, 1.878, 16.501], [1.923, 5.592, 21.796], [4.51, 7.343, 20.695], [4.502, 0.174, 18.603], [3.947, 1.461, 16.012], [1.923, 2.092, 21.794], [0.628, 0.346, 22.167], [4.927, 5.096, 13.79], [9.76, 3.843, 20.694], [9.76, 7.344, 20.694], [0.627, 7.347, 22.17], [0.673, 2.097, 20.21], [10.291, 0.915, 14.088], [2.039, 7.784, 17.915], [8.592, 7.592, 15.255], [5.368, 5.726, 17.963], [3.396, 9.092, 20.406], [7.784, 0.658, 14.708], [4.273, 2.107, 18.038], [8.319, 0.342, 22.216], [2.406, 2.513, 17.953], [0.807, 9.523, 14.328], [1.448, 2.498, 15.598], [3.068, 7.34, 22.218], [3.395, 2.094, 20.404], [7.237, 5.763, 17.337], [8.645, 9.093, 20.405], [6.575, 9.141, 18.073], [3.069, 3.842, 22.219], [9.19, 3.789, 18.508], [9.759, 0.344, 20.692], [2.412, 8.358, 15.326], [8.152, 1.963, 18.195], [0.618, 4.952, 16.754], [4.508, 0.344, 20.693], [5.877, 0.347, 22.166], [0.674, 5.597, 20.211], [8.645, 2.094, 20.404], [5.877, 7.346, 22.169], [3.558, 9.155, 17.47], [0.674, 9.096, 20.21], [2.133, 5.457, 14.504], [8.048, 8.578, 16.875], [7.174, 5.592, 21.795], [5.924, 9.096, 20.211], [6.384, 2.254, 17.278], [9.927, 0.443, 18.56], [8.319, 3.842, 22.218], [7.489, 4.561, 14.158], [10.438, 7.433, 16.296], [0.379, 10.128, 16.2], [3.532, 3.177, 14.129], [6.876, 6.731, 14.219], [3.454, 4.734, 14.194], [7.371, 0.244, 18.647], [5.075, 3.325, 13.544], [7.582, 5.448, 10.889], [0.428, 4.175, 14.654], [1.018, 1.333, 13.094], [9.573, 8.678, 14.056], [4.396, 7.715, 13.703], [6.004, 1.119, 15.522], [2.352, 0.706, 14.001], [2.923, 7.82, 13.932], [6.228, 3.035, 14.605], [8.702, 2.113, 10.647]]}, "run_times": ["melt and quench of 2 cells with the learned potential PET-MAD, 64 runs (161 atoms): 4,097 to 6,039 s each on 4 vCPUs (AMD EPYC).", "r²SCAN relaxation, 128 runs (161 atoms): 120 to 942 s each on 16 vCPUs (AMD EPYC, Intel Xeon).", "HSE06 single point, 4 runs (161 atoms): 430 to 622 s each on 16 vCPUs (AMD EPYC)."]}